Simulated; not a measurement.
{"material": "amorphous SiO₂/largely crystalline HfO₂ with an oxide layer of 75% Ag and 25% C", "family": "dipole layers between amorphous silica and largely crystalline hafnia", "design": {"dopant": "C", "codopant": "Ag", "share": 75}, "added_cations_1e14_per_cm2": {"Ag": 5.44, "C": 1.81}, "method": "Learned potentials made this structure. NEP89 quenched the two films, and PET-MAD relaxed them, and then, with every mass set to 25 u, melted the middle of the stack at 5000 K, held it at 3200 K for 4.5 ps, cooled it to 1400 K in 9 ps and then to 100 K, and relaxed it. r²SCAN at 500 eV (PAW, Γ point, dipole correction) then relaxed it for up to 12 steps, towards 0.12 eV/Å. Atoms tagged 0 stayed where the potentials put them, and those tagged 2 moved as one body. The undoped stacks' and crystalline oxides' values were calculated beforehand in the DFT code, with the same PAW files. A threshold shift is the vacuum step of a blank, which is the same stack with a layer of HfO₂, less this stack's. In trials with C alone, no chain of bonds joined the silica to the hafnia in 12 of 16 cells. The shift of such a cell is that of two separate faces with the oxide between them, and not of a bonded gate stack. About half of the carbon was free CO₂.", "check_against_measurements": "This method missed its check: for six elements, differences between mean shifts were 0.32 V off, where 0.25 was allowed and predicting no change gives 0.44. That supports a large change's direction, and not its size. The other quantities are unchecked. No measured shift was compared for Ag. No measured shift was compared for C.", "limits": "There is no silicon channel, gate metal or fixed charge, and the layer was put at the interface by hand. The potentials have no explicit long-range electrostatics. PET-MAD's energies favour large dipoles more than r²SCAN's do, so it probably exaggerates differences between layers. The slab's free faces can set its gap. The melt's height is fixed by an assumed volume for each oxide, which the added thickness mostly repeats.", "note": "This is one small glass. Its step scatters from glass to glass by 0.6 to 1.2 V, depending on the layer, so only the mean of many is a prediction. A state's shares are as the DFT code divides it among the atoms, and another division would give other shares.", "zero_of_the_shifts": "The blank only adds HfO₂ to HfO₂, which should shift nothing, yet its vacuum step lies 0.26 ± 0.05 V from that of the stack with no layer, for an unknown cause. So the zero of these shifts is unsure by about that much, and those from the blank were mostly more negative than the measured ones.", "threshold_shift_of_all_cells_V": {"mean": -0.906, "standard_error": 0.093, "cells": 125, "mean_from_the_stack_with_no_layer": -0.631}, "r2SCAN": {"vacuum_step_hafnia_less_silica_eV": -1.252, "slab_gap_eV": 2.301, "highest_filled_state_shares": {"O": 0.4, "Si": 0.01, "Hf": 0.02, "Ag": 0.57, "C": 0.0}, "lowest_empty_state_shares": {"O": 0.4, "Si": 0.05, "Hf": 0.02, "Ag": 0.51, "C": 0.03}, "threshold_shift_V": -0.589, "largest_force_left_eV_per_angstrom": 0.652, "dopants": {"Ag": {"effective_coordination_number": 3.12, "oxygen_bond_angstrom": 2.307, "share_of_its_oxygens_on_Si": 0.62, "share_of_its_oxygens_on_Hf": 0.38}, "C": {"effective_coordination_number": 2.49, "oxygen_bond_angstrom": 1.223, "share_of_its_oxygens_on_Si": 0.0, "share_of_its_oxygens_on_Hf": 0.6}}, "Si_O_Si_bridges": 46, "oxygens_on_one_Si": 4, "O_O_bonds": 0}, "structure_from_the_learned_potentials": {"cell_angstrom": [10.5, 10.5, 29.0], "elements": "O Si O Si O O Si Si O Si O Si O O O O Si O O O O Si Si O O O Si O O O O O Si O O O O Si O O O O Si O O Si Si Si O O O Si O O Si O O O O O O Si Si O O O O O Si Si Si Si O Hf O O Hf O O O Hf Hf O O O Hf O Hf O Hf O O Hf O O O O Hf O O O O O Hf Hf O O Hf Hf O O Hf Hf O Hf O O Hf O O O O O O O O Hf O Hf O Hf O O O O O O Hf O O O Hf Hf Hf Ag O O Ag C Ag O O O O Ag O C Ag Ag", "tags": "001110000111110001010111100110010101011101101011111100110110000000000011112222222112121111212222121111112121222222222121111222211122121211112111111111111111111", "positions_angstrom": [[10.264, 2.8, 5.388], [2.263, 7.018, 6.933], [6.475, 4.995, 12.159], [6.821, 0.91, 12.421], [4.726, 9.075, 10.289], [3.798, 2.827, 8.178], [10.419, 5.594, 7.428], [8.931, 3.667, 5.897], [3.517, 6.931, 5.93], [4.686, 8.102, 11.574], [6.634, 0.139, 10.954], [3.816, 2.552, 9.751], [7.247, 3.211, 10.502], [6.568, 0.066, 13.718], [2.628, 7.058, 8.513], [5.298, 7.05, 7.753], [6.586, 6.3, 8.346], [8.362, 1.449, 12.215], [7.691, 7.498, 8.411], [8.46, 6.662, 10.702], [1.378, 5.684, 6.749], [1.53, 0.854, 14.258], [3.104, 9.962, 13.216], [9.493, 2.4, 9.931], [0.63, 0.295, 10.836], [4.754, 1.205, 6.236], [3.985, 2.627, 6.573], [9.57, 8.894, 9.86], [1.38, 1.864, 12.879], [5.816, 10.239, 8.207], [1.142, 0.468, 6.018], [1.484, 9.786, 13.583], [9.658, 3.0, 8.458], [4.596, 1.194, 9.899], [2.437, 2.69, 6.025], [3.102, 0.242, 11.784], [10.167, 6.987, 8.205], [6.898, 6.26, 11.199], [4.57, 3.696, 10.648], [4.087, 8.718, 12.972], [7.506, 3.908, 5.111], [3.718, 6.92, 11.056], [5.511, 10.397, 9.817], [3.308, 9.922, 7.328], [9.216, 3.831, 12.278], [5.055, 7.336, 6.166], [0.594, 9.487, 9.896], [9.025, 7.49, 9.315], [6.228, 5.793, 9.808], [5.889, 2.322, 12.488], [1.556, 8.34, 10.507], [5.989, 3.57, 11.458], [1.452, 8.335, 6.425], [1.031, 9.946, 8.425], [2.374, 6.97, 10.119], [2.327, 2.34, 10.408], [5.306, 8.948, 5.943], [1.588, 5.649, 10.511], [6.194, 7.55, 11.857], [5.923, 6.235, 5.301], [10.247, 4.506, 8.61], [1.723, 9.815, 7.003], [6.281, 4.722, 5.872], [6.855, 5.044, 7.361], [4.933, 3.802, 5.944], [8.547, 2.899, 7.28], [9.44, 5.187, 6.207], [0.447, 2.175, 7.873], [0.943, 2.064, 6.304], [4.836, 10.209, 6.901], [1.825, 1.176, 11.447], [8.636, 2.73, 11.261], [2.384, 5.277, 18.257], [0.603, 9.213, 18.576], [0.634, 6.338, 23.826], [0.629, 8.78, 23.887], [9.384, 2.392, 23.465], [2.38, 6.387, 21.867], [4.13, 6.337, 23.824], [2.381, 1.14, 21.883], [2.38, 7.633, 23.456], [4.115, 3.928, 18.64], [7.74, 3.648, 16.271], [9.38, 9.112, 22.074], [0.619, 1.266, 15.435], [5.883, 2.392, 23.465], [4.108, 10.487, 20.152], [5.871, 1.366, 19.707], [7.641, 10.479, 20.194], [2.402, 6.665, 19.688], [5.878, 6.391, 21.866], [0.623, 7.749, 20.011], [0.633, 4.974, 22.349], [2.381, 3.858, 22.068], [7.632, 8.78, 23.889], [0.631, 3.536, 23.884], [2.394, 2.823, 18.235], [9.381, 7.636, 23.458], [5.586, 7.122, 15.385], [5.834, 5.245, 18.215], [6.753, 8.135, 17.002], [4.123, 5.249, 20.228], [4.129, 2.523, 20.087], [9.355, 6.613, 19.701], [4.131, 10.226, 22.365], [2.313, 0.075, 18.22], [9.384, 6.388, 21.87], [0.657, 3.973, 18.644], [7.632, 10.228, 22.368], [5.883, 3.862, 22.07], [7.632, 1.094, 23.842], [2.382, 2.389, 23.465], [0.631, 10.226, 22.366], [9.385, 3.858, 22.066], [7.634, 4.974, 22.347], [0.634, 1.092, 23.842], [4.129, 8.778, 23.886], [9.382, 1.409, 19.743], [4.132, 1.092, 23.841], [7.655, 5.222, 20.169], [4.367, 7.743, 19.535], [9.438, 5.246, 18.241], [0.601, 10.487, 20.19], [5.882, 9.116, 22.078], [7.635, 3.537, 23.88], [5.882, 1.144, 21.883], [5.88, 7.634, 23.456], [7.474, 7.761, 19.774], [7.72, 9.289, 18.481], [9.409, 8.07, 18.218], [4.131, 4.974, 22.349], [2.38, 9.112, 22.074], [0.559, 8.924, 16.207], [9.382, 1.138, 21.884], [9.522, 2.769, 18.183], [7.629, 6.339, 23.82], [5.902, 10.423, 18.205], [2.373, 1.405, 19.762], [0.646, 5.254, 20.211], [4.647, 8.756, 16.527], [4.13, 3.535, 23.881], [7.67, 3.906, 18.26], [3.943, 9.36, 18.371], [5.926, 6.45, 19.798], [8.514, 3.666, 14.281], [5.733, 2.733, 18.145], [3.226, 0.622, 14.405], [6.748, 5.391, 15.613], [5.669, 7.984, 16.276], [9.056, 1.614, 16.044], [9.342, 0.061, 18.187], [9.883, 7.512, 14.802], [7.619, 2.488, 19.807], [0.642, 2.534, 20.082], [10.308, 5.532, 11.628], [2.293, 8.094, 18.211], [10.474, 8.215, 15.493], [2.082, 4.148, 12.094], [6.093, 0.539, 15.737]]}, "structure_after_r2SCAN": {"cell_angstrom": [10.5, 10.5, 29.0], "elements": "O Si O Si O O Si Si O Si O Si O O O O Si O O O O Si Si O O O Si O O O O O Si O O O O Si O O O O Si O O Si Si Si O O O Si O O Si O O O O O O Si Si O O O O O Si Si Si Si O Hf O O Hf O O O Hf Hf O O O Hf O Hf O Hf O O Hf O O O O Hf O O O O O Hf Hf O O Hf Hf O O Hf Hf O Hf O O Hf O O O O O O O O Hf O Hf O Hf O O O O O O Hf O O O Hf Hf Hf Ag O O Ag C Ag O O O O Ag O C Ag Ag", "tags": "001110000111110001010111100110010101011101101011111100110110000000000011112222222112121111212222121111112121222222222121111222211122121211112111111111111111111", "positions_angstrom": [[10.264, 2.8, 5.388], [2.263, 7.018, 6.933], [6.573, 4.863, 12.104], [6.924, 0.707, 12.263], [4.757, 9.089, 10.394], [3.798, 2.827, 8.178], [10.419, 5.594, 7.428], [8.931, 3.667, 5.897], [3.517, 6.931, 5.93], [4.685, 8.096, 11.66], [6.743, 0.118, 10.747], [3.805, 2.525, 9.754], [7.31, 3.068, 10.458], [6.708, -0.381, 13.379], [2.628, 7.058, 8.513], [5.298, 7.05, 7.753], [6.586, 6.3, 8.346], [8.459, 1.266, 12.143], [7.691, 7.498, 8.411], [8.476, 6.616, 10.7], [1.378, 5.684, 6.749], [1.38, 0.9, 14.246], [2.993, 9.992, 13.268], [9.547, 2.318, 9.895], [0.65, 0.296, 10.829], [4.754, 1.205, 6.236], [3.985, 2.627, 6.573], [9.573, 8.878, 9.874], [1.246, 1.863, 12.889], [5.816, 10.239, 8.207], [1.142, 0.468, 6.018], [1.365, 9.813, 13.65], [9.658, 3.0, 8.458], [4.535, 1.132, 9.903], [2.437, 2.69, 6.025], [3.045, 0.285, 11.861], [10.167, 6.987, 8.205], [6.932, 6.19, 11.205], [4.639, 3.614, 10.675], [4.002, 8.744, 13.045], [7.506, 3.908, 5.111], [3.685, 6.949, 11.118], [5.506, 10.376, 9.791], [3.308, 9.922, 7.328], [9.27, 3.663, 12.271], [5.055, 7.336, 6.166], [0.59, 9.482, 9.895], [9.021, 7.468, 9.336], [6.222, 5.783, 9.807], [5.989, 2.118, 12.415], [1.543, 8.321, 10.511], [6.083, 3.437, 11.436], [1.452, 8.335, 6.425], [1.031, 9.946, 8.425], [2.377, 6.966, 10.113], [2.339, 2.405, 10.468], [5.306, 8.948, 5.943], [1.726, 5.564, 10.42], [6.152, 7.422, 11.941], [5.923, 6.235, 5.301], [10.247, 4.506, 8.61], [1.723, 9.815, 7.003], [6.281, 4.722, 5.872], [6.855, 5.044, 7.361], [4.933, 3.802, 5.944], [8.547, 2.899, 7.28], [9.44, 5.187, 6.207], [0.447, 2.175, 7.873], [0.943, 2.064, 6.304], [4.836, 10.209, 6.901], [1.786, 1.24, 11.465], [8.7, 2.606, 11.233], [1.857, 3.225, 17.28], [-0.002, 7.189, 17.694], [0.037, 4.298, 22.9], [0.032, 6.74, 22.961], [8.786, 0.352, 22.538], [1.782, 4.347, 20.941], [3.532, 4.297, 22.898], [1.784, -0.9, 20.957], [1.783, 5.593, 22.53], [3.537, 1.905, 17.709], [7.105, 2.003, 15.46], [8.783, 7.072, 21.148], [0.284, 1.39, 15.284], [5.286, 0.352, 22.539], [3.481, 8.456, 19.267], [5.29, -0.686, 18.816], [7.077, 8.418, 19.263], [1.766, 4.58, 18.743], [5.28, 4.351, 20.94], [0.013, 5.728, 19.117], [0.036, 2.935, 21.423], [1.784, 1.818, 21.141], [7.034, 6.74, 22.963], [0.034, 1.497, 22.957], [1.876, 0.75, 17.34], [8.783, 5.596, 22.531], [4.843, 5.382, 14.254], [5.222, 3.217, 17.337], [6.097, 6.321, 15.847], [3.501, 3.215, 19.314], [3.58, 0.496, 19.172], [8.798, 4.581, 18.753], [3.534, 8.187, 21.439], [1.698, -1.942, 17.326], [8.786, 4.348, 20.944], [0.098, 1.886, 17.505], [7.035, 8.188, 21.441], [5.285, 1.822, 21.144], [7.035, -0.945, 22.916], [1.784, 0.35, 22.539], [0.034, 8.187, 21.44], [8.788, 1.818, 21.139], [7.037, 2.934, 21.42], [0.037, -0.947, 22.916], [3.532, 6.738, 22.959], [8.77, -0.618, 18.82], [3.535, -0.948, 22.914], [7.083, 3.215, 19.25], [3.751, 5.708, 18.598], [8.877, 3.227, 17.297], [-0.018, 8.456, 19.291], [5.285, 7.076, 21.151], [7.037, 1.497, 22.954], [5.284, -0.896, 20.957], [5.283, 5.594, 22.53], [6.842, 5.718, 18.722], [7.1, 7.278, 17.492], [8.832, 6.054, 17.255], [3.534, 2.934, 21.422], [1.783, 7.073, 21.148], [-0.059, 7.6, 15.322], [8.785, -0.901, 20.958], [8.852, 0.718, 17.206], [7.032, 4.3, 22.894], [5.272, 8.336, 17.389], [1.789, -0.607, 18.864], [0.086, 3.22, 19.209], [3.932, 6.9, 15.573], [3.533, 1.495, 22.955], [7.106, 1.952, 17.426], [3.325, 7.348, 17.487], [5.295, 4.438, 18.886], [8.824, 2.817, 14.299], [5.176, 0.678, 17.214], [3.069, 0.69, 14.47], [6.088, 3.688, 14.749], [4.958, 6.205, 15.204], [8.596, -0.193, 15.098], [8.726, -1.941, 17.232], [9.63, 6.29, 13.59], [7.019, 0.456, 18.943], [0.032, 0.497, 19.029], [10.733, 4.877, 11.555], [1.659, 6.059, 17.285], [10.033, 6.941, 14.452], [3.018, 4.653, 12.31], [5.685, -0.013, 15.219]]}, "run_times": ["melt and quench of 2 cells with the learned potential PET-MAD, 64 runs (159 atoms): 2,135 to 7,452 s each on 4 vCPUs (AMD EPYC, Intel Xeon).", "r²SCAN relaxation, 126 runs (159 atoms): 114 to 886 s each on 16 vCPUs (AMD EPYC, Intel Xeon).", "HSE06 single point, 4 runs (159 atoms): 567 to 666 s each on 16 vCPUs (AMD EPYC, Intel Xeon)."]}